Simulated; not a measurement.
{"formula": "Ba3Si6O9N4", "space_group": "P3", "property": "Seebeck coefficient against doping and temperature", "of": {"carriers": "electrons"}, "method": {"name": "Boltzmann equation at a constant relaxation time, on r²SCAN's bands with spin–orbit coupling", "program": "The DFT code and BoltzTraP2 26.3.1"}, "notes": ["BoltzTraP2 interpolated the bands from 55 k-points that symmetry leaves distinct, and misses further points near the edges by about 1 meV.", "Each mass is that of one parabolic band with as many electrons and the same conductivity or Seebeck coefficient.", "The values without an axis are for grains of all orientations side by side.", "While one sign of carrier conducts, the coefficient depends on how the relaxation time changes with energy, and not on its length. The second set of values has scattering in proportion to the density of states, which in doped crystals missed measurements by more, nearly always falling short, and sometimes had the wrong sign.", "The highest power factor is sought among the dopings of 10¹⁷ to 10²¹ per cm³ that give the coefficient the carriers' own sign, and leave the Fermi level within 0.5 eV of the gap.", "Doping only moves the Fermi level in the static crystal's bands, which is crude at 10²¹ per cm³. Phonon drag and polarons are left out, and whether the crystal can be so doped or so heated isn't calculated.", "The remaining notes are on the crystal's structure and ground state.", "The gap in r²SCAN is typically 20 to 30% too narrow, by our tests."], "caution": "Some of these results are doubtful; see the notes after them.", "values": {"net_doping_per_cm3": [1e+18, 1e+19, 1e+20, 1e+21], "seebeck_coefficient_microvolt_per_K": {"300 K": [-390, -200, -63, null], "600 K": [-480, -285, -114, -29], "900 K": [-535, -339, -157, -40]}, "seebeck_coefficient_with_scattering_by_density_of_states_microvolt_per_K": {"300 K": [-339, -156, -38, null], "600 K": [-429, -236, -74, 70], "900 K": [-480, -285, -105, 49]}, "seebeck_coefficient_by_axis_microvolt_per_K": {"a": {"300 K": [-389, -200, -63, null], "600 K": [-480, -285, -114, -25], "900 K": [-535, -338, -156, -35]}, "c": {"300 K": [-390, -201, -63, null], "600 K": [-481, -286, -115, -37], "900 K": [-536, -340, -158, -48]}}, "conductivity_over_relaxation_time_1e18_per_ohm_m_s": {"300 K": [0.061, 0.61, 5.7, null], "600 K": [0.058, 0.58, 5.4, 23], "900 K": [0.053, 0.52, 4.8, 20]}, "conductivity_over_relaxation_time_by_axis_1e18_per_ohm_m_s": {"a": {"300 K": [0.059, 0.58, 5.4, null], "600 K": [0.056, 0.55, 5.2, 22], "900 K": [0.05, 0.5, 4.6, 19]}, "c": {"300 K": [0.067, 0.66, 6.2, null], "600 K": [0.064, 0.63, 5.9, 26], "900 K": [0.058, 0.57, 5.2, 23]}}, "fermi_level_above_the_conduction_band_bottom_eV": {"300 K": [-0.05, 0.02, 0.16, null], "600 K": [-0.16, -0.03, 0.15, 0.48], "900 K": [-0.29, -0.11, 0.11, 0.44]}, "conductivity_mass_in_electron_masses": {"300 K": [0.46, 0.46, 0.5, null], "600 K": [0.48, 0.49, 0.52, 1.2], "900 K": [0.53, 0.54, 0.59, 1.4]}, "seebeck_mass_in_electron_masses": {"300 K": [0.44, 0.45, 0.46, null], "600 K": [0.45, 0.45, 0.46, 0.49], "900 K": [0.46, 0.46, 0.47, 0.44]}, "highest_power_factor_over_relaxation_time_1e10_W_per_m_K2_s": {"300 K": 2.7, "600 K": 7.3, "900 K": 12}, "doping_at_that_power_factor_per_cm3": {"300 K": 3e+19, "600 K": 7e+19, "900 K": 1e+20}, "seebeck_coefficient_at_that_power_factor_microvolt_per_K": {"300 K": -130, "600 K": -142, "900 K": -157}, "gap_of_these_bands_eV": 5.12}, "structure": {"cell": {"a": 7.256, "c": 6.796}, "sites": [["Ba", "1a", 0, 0, 0], ["Ba", "1b", "1/3", "2/3", 0.1277], ["Ba", "1c", "2/3", "1/3", 0.1891], ["Si", "3d", 0.0403, 0.7868, 0.4843], ["Si", "3d", 0.451, 0.0738, 0.6962], ["O", "3d", 0.0097, 0.7205, 0.257], ["O", "3d", 0.1188, 0.4107, 0.5447], ["O", "3d", 0.3924, 0.016, 0.9226], ["N", "1a", 0, 0, 0.5333], ["N", "3d", 0.4251, 0.2942, 0.6319]], "relaxed_in": "r²SCAN", "starting_structure": "a calculated one from the Materials Project"}, "ground_state": {"method": "r²SCAN", "program": "dft", "energy_above_hull_meV_per_atom": 0, "magnetic_order": "none"}, "notes_on_the_results": {"notes": ["The bands have a gap of 5.12 eV, against a gap of 5.12 eV without spin–orbit coupling.", "Within 0.3 eV of their bottom, the conduction bands have minima at Γ (one valley).", "A null Seebeck coefficient at one doping is where the Fermi level would lie over 0.5 eV beyond the gap, which wasn't calculated."], "on_the_method": {"known_error": "In our only tests with gaps over 1 eV in r²SCAN, on three oxides and TiCoSb, whose gaps reach 2.2 eV, it fell short of all 14 measured coefficients, typically by a third."}}, "run_times": {"this_property": ["r²SCAN+SOC single point with band energies, 3 runs (22 atoms, 4×4×4 k-mesh): from 20 s (bands at 4 k-points) to 61 s (bands at 63 k-points) on 16 vCPUs (AMD EPYC), summing to 1.9 min.", "BoltzTraP2, band interpolation and Boltzmann transport (22 atoms, 20 bands, 55 irreducible k-points): 7 s on 4 vCPUs (AMD EPYC).", "BoltzTraP2, band interpolation and search for valleys (22 atoms, 20 bands, 55 irreducible k-points): 3 s on 4 vCPUs (AMD EPYC).", "Together these used 30 vCPU-minutes."]}}